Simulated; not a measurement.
{"formula": "SrMg3Al2", "space_group": "C2/m", "property": "relaxed structure and formation energy", "method": {"name": "r²SCAN", "program": "dft", "known_error": "On alloys and other crystals with few anions or none in our tests, it missed measured formation enthalpies by 0.05 eV per atom and volumes by 1.5% on average. Its competing phases and elements may have used any of our builds. Put on one zero, their energies agreed within 0.13 meV per atom in nine of ten, but about one magnetic run in fifty ended in another state."}, "notes": ["A learned potential took the relaxation's first steps, and DFT finished it. No distortion of lower symmetry was looked for, except any that an order of spins or orbitals brings, so the crystal may be unstable against one.", "The hull is built from a list of measured and predicted phases of these elements, in the same method. Most of those were relaxed by a learned potential and then loosely by DFT, which in a few left the potential's cell as it was.", "The states at the Fermi level are averaged over about 0.1 eV.", "A label such as Mg1 counts that element's sites, in the structure's order.", "The formation energy is relative to fcc Sr (ferromagnetic in r²SCAN, unlike the real metal; the moments lower that metal by about 8 meV per Sr atom), hcp Mg and fcc Al.", "Our list of phases has no other structure of this formula, so none was compared."], "structure": {"cell": {"a": 16.724, "b": 4.631, "c": 8.763, "beta": 115.21}, "sites": [["Sr", "4i", 0.1506, 0, 0.0694], ["Mg", "4i", 0.0379, 0, 0.3634], ["Mg", "4i", 0.3177, 0, 0.5462], ["Mg", "4i", 0.4049, 0, 0.3113], ["Al", "4i", 0.1901, 0, 0.689], ["Al", "4i", 0.4795, 0, 0.8432]], "relaxed_in": "r²SCAN", "before_relaxation": {"source": "a calculated one from the Alexandria database", "space_group": "C2/m", "cell": {"a": 16.847, "b": 4.618, "c": 8.777, "beta": 115.35}, "sites": [["Sr", "4i", 0.15, 0, 0.0684], ["Mg", "4i", 0.0398, 0, 0.3663], ["Mg", "4i", 0.3172, 0, 0.5457], ["Mg", "4i", 0.4032, 0, 0.3058], ["Al", "4i", 0.1923, 0, 0.6929], ["Al", "4i", 0.4783, 0, 0.8418]]}}, "values": {"formation_energy_eV_per_atom": -0.106, "energy_above_hull_meV_per_atom": 48, "cohesive_energy_eV_per_atom": 2.46, "band_gap_eV": 0.0, "states_at_fermi_level_per_eV_per_atom": 0.38, "unenhanced_sommerfeld_coefficient_mJ_per_K2_per_mol_of_atoms": 0.89, "density_g_per_cm3": 2.32, "volume_Å3_per_atom": 25.58, "magnetic_order": "none", "dimensions_of_bonding": 3, "is_polar": false, "nearest_neighbours_Å": {"Al–Al": 2.53, "Mg–Al": 2.79, "Sr–Al": 3.48}, "neighbours": {"Sr": "7 Al (4 at 3.48, 2 at 3.56 and 1 at 3.66 Å) and 8 Mg at 3.76 to 3.93 Å", "Mg1": "3 Al (2 at 2.88 and 1 at 2.90 Å), 7 Mg at 3.11 to 3.48 Å and 2 Sr at 3.76 and 3.79 Å [1 more Al at 3.64 Å]", "Mg2": "4 Al (1 at 2.85, 1 at 2.90 and 2 at 3.07 Å), 5 Mg (1 at 2.99, 2 at 3.10 and 2 at 3.19 Å) and 3 Sr (1 at 3.91 and 2 at 3.93 Å)", "Mg3": "3 Al (1 at 2.79 and 2 at 2.81 Å), 6 Mg (1 at 2.99, 2 at 3.11 and 3 at 3.48 Å) and 3 Sr (2 at 3.84 and 1 at 3.86 Å)", "Al1": "6 Mg (2 at 2.81, 2 at 2.90 and 2 at 3.07 Å) and 3 Sr (2 at 3.48 and 1 at 3.66 Å) [1 more Mg at 3.64 Å]", "Al2": "1 Al at 2.53 Å, 4 Mg (1 at 2.79, 1 at 2.85 and 2 at 2.88 Å) and 4 Sr (2 at 3.48 and 2 at 3.56 Å)"}, "lowest_mixture_of_other_formulas": [{"formula": "SrMgAl3", "space_group": "I-4m2", "share_of_atoms": 0.476, "formation_energy_eV_per_atom": -0.228, "structure_is_by_analogy": true}, {"formula": "Sr2Mg17", "space_group": "P6_3/mmc", "share_of_atoms": 0.452, "formation_energy_eV_per_atom": -0.053, "structure_is_from": "the Materials Project"}, {"formula": "SrAl2", "space_group": "Imma", "share_of_atoms": 0.071, "formation_energy_eV_per_atom": -0.3, "structure_is_from": "the Materials Project"}], "energy_above_that_mixture_meV_per_atom": 48}, "notes_on_the_results": {"notes": ["No lower state came from starting with parallel or opposed spins."]}, "run_times": {"relaxation_and_ground_state": ["The learned potential PET-MAD, first guess at the structure, which DFT may not use (12 atoms): 14 s on 4 vCPUs (AMD EPYC).", "r²SCAN single point, 3 runs (12 atoms): from 11 s (108 k-points, light settings) to 15 s (36 k-points, spin-polarised) on 4 vCPUs (AMD EPYC), summing to 39 s.", "r²SCAN single point, 8 runs: from 8 s (12 atoms, 108 k-points, spin-polarised, light settings) to 12 s (24 atoms, 54 k-points, spin-polarised, light settings) on 16 vCPUs (AMD EPYC), summing to 77 s.", "r²SCAN relaxation, 2 runs (12 atoms): 13 s (135 k-points, 6 steps) and 20 s (324 k-points, 4 steps) on 16 vCPUs (AMD EPYC).", "r²SCAN single point with band energies (12 atoms, 144 k-points, bands at 214 k-points): 12 s on 16 vCPUs (AMD EPYC).", "Together these used 36 vCPU-minutes."]}}